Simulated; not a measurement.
{"material": "I4/mmm Mn₂Au(110) on P-3m1 TiSe₂(0001)", "family": "joints between two conductors", "design": {"substrate": "TiSe2", "film": "Mn2Au", "fit": 1}, "method": "One abrupt interface between two stoichiometric slabs in vacuum, at 0 K, with the film strained to the substrate. Indices are on the axes of each space group's standard setting. Each crystal was relaxed beforehand in r²SCAN+rVV10 in VASP. The learned potential PET-MAD ranked its faces and endings, and with D3 chose the arrangement, and but for magnetic metals and some other magnets set the film's thinning and inner displacements and each slab's far face, which DFT holds as they are. r²SCAN+rVV10 in our DFT code (PAW, 480 eV, dipole correction) relaxed up to 6 Å on each side of the interface, and the same atoms of each slab alone, for up to three pairs of endings. The values are those of the pair with the highest work of separation less the cost of its two cuts, which is the potential's less what the bare slabs gain in DFT.", "check_against_measurements": {"summary": "The works were compared with published values for 30 pairs. The 6 pairs of solid elements, whose values rest on estimated surface energies, were 0.27 J/m² off (root mean square), but the 24 of a metal on a carbide, nitride or boride, mostly measured as liquid drops and then raised by 28% (the median by which the solid metals' calculated surface energies exceed their liquids' measured surface tensions), were 1.3 J/m² too high on average, and their differences hardly beat predicting none (1.15 against 1.26 J/m²). The work functions of 41 faces, nearly all of elements, were 0.31 eV off, and 0.11 eV too low on average. Works between other compounds, and the distance, are unchecked. About a fifth of the library was added after this comparison: most of its magnets, ordered alloys and semimetals, every crystal of over 24 atoms, and those with Pr, Nd or a noble gas.", "properties": {"work of separation": {"bar": "missed, with an error in a change of 1.18 J/m², against a bar of 0.45 and 1.44 for predicting no change", "least_change_taken_as_resolved": "1.45 J/m²"}, "contact potential": {"bar": "missed, with an error in a change of 0.41 eV, against a bar of 0.30 and 0.82 for predicting no change", "least_change_taken_as_resolved": "0.45 eV"}}}, "warnings": ["r²SCAN often makes a magnetic metal's moments too large, as it may Mn₂Au's.", "Nothing tests how far the two crystals would react in time, or whether this interface could be grown. Other faces, endings or oxygen contents can give very different values."], "caution": "Some of these results are doubtful; see the notes after them.", "substrate": {"formula": "TiSe2", "space_group": "P-3m1", "lattice_lengths_A": [3.546, 3.546, 6.074], "face": "(0001)", "cells_in_the_ending": 1, "outer_planes_before_relaxing": "Se, Ti at 1.5 Å", "on_the_relaxed_bare_face": "each element's outermost atom lies at a depth of 0.0 Å for Se and 1.5 Å for Ti", "bare_work_function_eV": 5.5}, "film": {"formula": "Mn2Au", "space_group": "I4/mmm", "lattice_lengths_A": [3.306, 3.306, 8.453], "face": "(110)", "cells_in_the_ending": 1, "outer_planes_before_relaxing": "Mn₂Au, Mn₂Au at 2.3 Å", "on_the_relaxed_bare_face": "each element's outermost atom lies at a depth of 0.0 Å for Mn and 0.0 Å for Au", "space_group_note": "The group is that without the spins. The cell was relaxed in a magnetic order of lower symmetry.", "note": "The lattice lengths are the unstrained crystal's, and the bare levels the strained film's.", "bare_work_function_eV": 4.74}, "fit": "4 cells of Mn₂Au(110) on 7 of TiSe₂(0001), with [1-11] along [5-4-10], in 76.2 Å² and 102 atoms; the film is strained by +0.3% and −3.9% in the plane and +1.9% along its normal", "values": {"work_of_separation_J_per_m2": 1.16, "shortest_distance_across_A": 2.53, "contact_potential_eV": -0.76}, "standard_errors": {}, "definitions": {"work_of_separation_J_per_m2": "The energy to part the interface into two relaxed slabs, with the film still strained.", "shortest_distance_across_A": "The shortest distance between an atom of the substrate and one of the film.", "contact_potential_eV": "The film's work function less the substrate's, on the bare faces that join."}, "search": ["the learned potential PET-MAD, with D3's dispersion, relaxed 32 placings, and has a work of separation of 1.94 J/m² for this one", "TiSe₂ ends, before relaxing and in one cell of its face, in Se, Ti at 1.5 Å", "Mn₂Au ends, before relaxing and in one cell of its face, in Mn₂Au, Mn₂Au at 2.3 Å", "the potential has no spin, and was given V in place of Mn", "in the search, magnetic Mn₂Au kept its bulk's structure throughout"], "other_endings": [], "bonding": "shortest distance across 2.53 Å (Mn–Se, the film's atom first); contacts within 1.17 times their covalent radii and 0.7 Å of both atoms' shortest: Mn–Se 13.1 per nm² at 2.53–3.03 Å, Au–Se 3.9 per nm² at 2.73–2.83 Å", "magnetism": ["bulk Mn₂Au is antiferromagnetic, with 4.0 µB on Mn, which came lowest from 8 collinear starts in VASP's r²SCAN before it was relaxed, by 216 meV for each magnetic atom; longer and non-collinear orders weren't tried, and the real crystal's may differ", "in our DFT code's spheres, which differ from VASP's, its magnetic atoms nearest the interface have 3.8 to 4.0 µB on Mn, against 4.1 µB on Mn at the bare face; inside the slab they have 3.9 µB on Mn", "Mn₂Au's cells are counted as magnetic ones, and its slab's moments needn't cancel", "with spins started as in the bulk, the joined cell has −0.1 µB, and its parts 0.0"], "moments_of_the_structures_atoms_bohr_magnetons": [0.0, 0.0, 0.0, 0.0, -0.04, -0.01, 0.0, -0.0, 0.0, -0.0, 0.02, 0.01, 0.0, 0.0, 0.0, 0.0, -0.01, -0.01, 0.0, -0.0, 0.0, -0.0, -0.06, 0.02, 0.0, -0.0, 0.0, 0.0, -0.03, 0.01, 0.0, -0.0, -0.0, -0.0, 0.04, -0.02, -0.0, 0.0, 0.0, -0.0, 0.03, 0.01, 4.07, -4.08, 0.0, 3.91, -3.91, 0.0, 3.92, -3.92, 0.0, 3.88, -3.88, -0.0, 4.01, -4.04, -0.0, 4.07, -4.07, 0.0, 3.91, -3.91, -0.0, 3.9, -3.92, 0.0, 3.85, -3.86, -0.01, 4.02, -3.9, -0.0, 4.07, -4.07, -0.0, 3.91, -3.91, 0.0, 3.91, -3.91, -0.0, 3.86, -3.84, -0.0, 3.82, -3.94, 0.0, 4.07, -4.07, -0.0, 3.91, -3.91, -0.0, 3.91, -3.88, -0.0, 3.84, -3.87, 0.0, 4.0, -3.89, -0.01], "structure": {"cell_A": [[-1.773, 9.213, 0.0], [-7.092, -6.142, 0.0], [0.0, 0.0, 34.56]], "symbols": "Se Ti Se Se Ti Se Se Ti Se Se Ti Se Se Ti Se Se Ti Se Se Ti Se Se Ti Se Se Ti Se Se Ti Se Se Ti Se Se Ti Se Se Ti Se Se Ti Se Mn Mn Au Mn Mn Au Mn Mn Au Mn Mn Au Mn Mn Au Mn Mn Au Mn Mn Au Mn Mn Au Mn Mn Au Mn Mn Au Mn Mn Au Mn Mn Au Mn Mn Au Mn Mn Au Mn Mn Au Mn Mn Au Mn Mn Au Mn Mn Au Mn Mn Au Mn Mn Au", "substrate_atoms": 42, "positions_from_the_learned_potential_A": [[-3.55, -2.05, 6.84], [-5.33, -3.08, 8.35], [-5.32, -1.02, 9.88], [-3.56, -2.07, 12.75], [-5.28, -3.1, 14.3], [-5.24, -1.07, 15.81], [-5.32, 1.02, 6.84], [-7.1, -0.01, 8.35], [-7.1, 2.05, 9.88], [-5.34, 1.05, 12.75], [-7.05, -0.07, 14.21], [-7.05, 1.98, 15.91], [-1.78, 1.02, 6.84], [-3.55, -0.01, 8.35], [-3.55, 2.05, 9.88], [-1.75, 1.03, 12.76], [-3.56, 0.0, 14.19], [-3.65, 1.97, 15.86], [-3.55, 4.09, 6.84], [-5.33, 3.06, 8.35], [-5.32, 5.12, 9.88], [-3.59, 4.12, 12.8], [-5.36, 3.05, 14.29], [-5.25, 5.21, 15.92], [-7.09, 4.09, 6.84], [-1.78, 9.2, 8.35], [-7.1, -4.09, 9.88], [-7.09, 4.1, 12.8], [-7.09, -6.07, 14.31], [-7.19, -4.07, 15.95], [-7.09, -2.05, 6.84], [-1.78, 3.06, 8.35], [-1.78, 5.12, 9.88], [-7.09, -2.1, 12.79], [-1.86, 3.07, 14.22], [-1.78, 5.13, 15.79], [-1.78, 7.17, 6.84], [-3.55, 6.13, 8.35], [-1.78, -1.02, 9.88], [-1.72, 7.22, 12.79], [-3.5, 6.24, 14.2], [-1.79, -0.9, 15.82], [-5.25, 2.12, 27.72], [-3.47, 0.1, 27.72], [-6.14, -0.43, 27.72], [-3.04, 1.35, 25.34], [-5.69, 0.87, 25.34], [-3.92, -1.2, 25.34], [-5.25, 2.12, 22.96], [-3.47, 0.1, 22.96], [-6.14, -0.43, 22.96], [-3.04, 1.35, 20.57], [-5.69, 0.87, 20.57], [-3.92, -1.2, 20.57], [-5.25, 2.12, 18.19], [-3.47, 0.1, 18.19], [-6.14, -0.43, 18.19], [-4.37, -2.49, 27.72], [-4.36, 4.71, 27.72], [-7.02, 4.18, 27.72], [-3.92, 5.96, 25.34], [-4.8, -3.74, 25.34], [-4.81, 3.41, 25.34], [-4.37, -2.49, 22.96], [-4.36, 4.71, 22.96], [-7.02, 4.18, 22.96], [-3.92, 5.96, 20.57], [-4.8, -3.74, 20.57], [-4.81, 3.41, 20.57], [-4.37, -2.49, 18.19], [-4.36, 4.71, 18.19], [-7.02, 4.18, 18.19], [-1.71, 5.19, 27.72], [-7.02, -2.97, 27.72], [-2.59, 2.64, 27.72], [-6.58, -1.72, 25.34], [-2.14, 3.94, 25.34], [-0.37, 1.88, 25.34], [-1.71, 5.19, 22.96], [-7.02, -2.97, 22.96], [-2.59, 2.64, 22.96], [-6.58, -1.72, 20.57], [-2.14, 3.94, 20.57], [-0.37, 1.88, 20.57], [-1.71, 5.19, 18.19], [-7.02, -2.97, 18.19], [-2.59, 2.64, 18.19], [-0.82, 0.58, 27.72], [-7.9, 1.64, 27.72], [-3.48, 7.25, 27.72], [-7.47, 2.88, 25.34], [-1.25, -0.67, 25.34], [-1.26, 6.48, 25.34], [-0.82, 0.58, 22.96], [-7.9, 1.64, 22.96], [-3.48, 7.25, 22.96], [-7.47, 2.88, 20.57], [-1.25, -0.67, 20.57], [-1.26, 6.48, 20.57], [-0.82, 0.58, 18.19], [-7.9, 1.64, 18.19], [-3.48, 7.25, 18.19]], "relaxed_positions_A": [[-3.55, -2.05, 6.84], [-5.33, -3.08, 8.35], [-5.32, -1.02, 9.88], [-3.57, -2.08, 12.86], [-5.29, -3.11, 14.41], [-5.3, -1.04, 15.94], [-5.32, 1.02, 6.84], [-7.1, -0.01, 8.35], [-7.1, 2.05, 9.88], [-5.33, 1.0, 12.86], [-7.09, -0.04, 14.32], [-7.13, 1.99, 15.95], [-1.78, 1.02, 6.84], [-3.55, -0.01, 8.35], [-3.55, 2.05, 9.88], [-1.78, 1.01, 12.89], [-3.55, -0.03, 14.36], [-3.57, 2.01, 15.96], [-3.55, 4.09, 6.84], [-5.33, 3.06, 8.35], [-5.32, 5.12, 9.88], [-3.58, 4.06, 12.88], [-5.35, 3.01, 14.38], [-5.27, 5.09, 15.95], [-7.09, 4.09, 6.84], [-1.78, 9.2, 8.35], [-7.1, -4.09, 9.88], [-7.1, 4.07, 12.9], [-7.11, -6.13, 14.38], [-7.13, -4.1, 16.02], [-7.09, -2.05, 6.84], [-1.78, 3.06, 8.35], [-1.78, 5.12, 9.88], [-7.09, -2.11, 12.91], [-1.82, 3.05, 14.36], [-1.77, 5.12, 15.89], [-1.78, 7.17, 6.84], [-3.55, 6.13, 8.35], [-1.78, -1.02, 9.88], [-1.76, 7.17, 12.87], [-3.54, 6.14, 14.31], [-1.79, -1.06, 15.91], [-5.25, 2.15, 27.89], [-3.46, 0.13, 27.89], [-6.13, -0.39, 27.89], [-3.03, 1.38, 25.51], [-5.68, 0.9, 25.51], [-3.91, -1.16, 25.51], [-5.25, 2.15, 23.12], [-3.46, 0.13, 23.12], [-6.13, -0.39, 23.12], [-3.02, 1.37, 20.77], [-5.68, 0.9, 20.76], [-3.91, -1.15, 20.7], [-5.26, 2.17, 18.29], [-3.46, 0.14, 18.29], [-6.11, -0.41, 18.51], [-4.36, -2.46, 27.89], [-4.35, 4.74, 27.89], [-7.01, 4.21, 27.89], [-3.92, 5.99, 25.51], [-4.79, -3.71, 25.51], [-4.8, 3.44, 25.51], [-4.36, -2.46, 23.12], [-4.35, 4.74, 23.12], [-7.01, 4.21, 23.12], [-3.91, 6.0, 20.76], [-4.78, -3.69, 20.79], [-4.8, 3.44, 20.71], [-4.38, -2.47, 18.32], [-4.37, 4.77, 18.37], [-7.02, 4.2, 18.59], [-1.7, 5.22, 27.89], [-7.01, -2.94, 27.89], [-2.58, 2.68, 27.89], [-6.58, -1.69, 25.51], [-2.13, 3.97, 25.51], [-0.37, 1.91, 25.51], [-1.7, 5.22, 23.12], [-7.01, -2.94, 23.12], [-2.58, 2.68, 23.12], [-6.58, -1.69, 20.77], [-2.13, 3.96, 20.78], [-0.36, 1.9, 20.76], [-1.7, 5.23, 18.41], [-7.03, -2.96, 18.39], [-2.61, 2.7, 18.53], [-0.81, 0.61, 27.89], [-7.9, 1.67, 27.89], [-3.47, 7.28, 27.89], [-7.46, 2.92, 25.51], [-1.25, -0.63, 25.51], [-1.25, 6.52, 25.51], [-0.81, 0.61, 23.12], [-7.9, 1.67, 23.12], [-3.47, 7.28, 23.12], [-7.46, 2.91, 20.82], [-1.24, -0.63, 20.78], [-1.25, 6.51, 20.76], [-0.79, 0.64, 18.36], [-7.88, 1.64, 18.41], [-3.48, 7.31, 18.51]], "largest_force_eV_per_A": 0.054}, "notes_on_the_results": {"warnings": ["TiSe₂ has few states at its Fermi level, which its faces, strain or doping can therefore move, and it's calculated without spin–orbit coupling."]}, "run_times": ["structure search with the learned potential PET-MAD and D3 (102 atoms): 106 s on 16 vCPUs (AMD EPYC).", "r²SCAN+rVV10 relaxation of a slab in our DFT code, 3 runs (42 to 102 atoms): 48 to 1,216 s each on 16 vCPUs (AMD EPYC, Intel Xeon).", "r²SCAN+rVV10 single point of a slab in our DFT code, 2 runs (60 to 102 atoms): 76 to 596 s each on 60 vCPUs (Intel Xeon).", "r²SCAN+rVV10 single point of a slab in our DFT code (42 atoms): 84 s on 16 vCPUs (AMD EPYC)."]}